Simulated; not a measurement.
{"material": "AlN with Zr on 12.5% of the cation sites and compensating vacancies on 4.17% of the cation sites, stress-free", "wanted": "its permittivity, stiffness and piezoelectric constants", "series": ["AlN with 6 X on cation sites and 2 cation vacancies, in a cell of 48 formula units, stress-free: the element X changes", "AlN with 3n Zr on cation sites and n cation vacancies, in a cell of 48 formula units, stress-free: the number n changes", "Wurtzites with 6 Zr on cation sites and 2 cation vacancies, in a cell of 48 formula units, stress-free: the host changes"], "method": "Plane-wave PAW DFT in our DFT code, at 0 K, in a neutral periodic cell of 48 formula units, Al40Zr6N48, with a smooth cutoff centred at 570 eV (510 in HSE06). Structures were searched with the learned potential PET-MAD, and relaxed on the forces of r²SCAN+rVV10. The cations are in one fixed quasi-random arrangement. Vacancies and guest anions are on the lowest sites that a search of the stress-free phase found. The cell's a and c are relaxed, and it keeps its hexagonal shape. Values in r²SCAN, PBEsol, LDA and HSE06 are each relaxed again in that functional, on its own lattice. Gaps are between the last filled and the first empty level on four k-points that include Γ, after a search for lower electronic states. Optical permittivities and Born charges are by perturbation theory, on k-points that our DFT code refines. The ions' harmonic response, the stiffness and the Berry phases are by finite differences on the k-point (¼, ¼, ¼), and in HSE06 on those four points.", "definitions": "Permittivities are relative and at fixed strain, stiffnesses are at fixed field, and piezoelectric constants are the proper ones. All are those of one domain, with no part from moving walls, hopping defects or a change of phase. Axis 3 is c, from a cation to the anion that it bonds along c, and the tensors are averaged about it. d33f = e33/C33 and e31f = e31 − e33·C13/C33 are a clamped film's, kt² = e33²/(e33² + ε₀·ε33·C33), and the sound speed is the longitudinal one at open circuit. The effective polar frequency is that at which one vibration with all the Born charges' strength would give the ions' part of the permittivity. The shifts are means along axis 3, for a field or a strain along it, and linearity is tested only there. Coordinations are Hoppe's effective ones.", "known_errors": ["Mean errors of r²SCAN+rVV10 against measurements at room temperature, with marks that were set beforehand: undoped wurtzites' stiffness, 5% on 15 values (mark 10%); undoped wurtzites' piezoelectric constants, 17% on 6 values (mark 20%); undoped wurtzites' static permittivity, 8% on 5 values (mark 15%); AlScN's stiffness, 5% on 14 values (mark 10%) and 8% on 6 changes with doping (mark 50%); AlScN's piezoelectric constants e, 10% on 11 values (mark 20%) and 22% on 2 changes with doping (mark 50%); AlScN's piezoelectric constants d, 13% on 7 values (mark 30%); d33 in wurtzite alloys other than AlScN, 57% on 4 values (mark 30%), which misses; their gain in d33, 37% on 6 changes with doping (mark 50%); AlN alloys' coupling, 36% on 7 values (mark 30%) and 65% on 2 changes with doping (mark 50%), which misses; AlN alloys' sound speed, 6% on 5 values (mark 7%) and 20% on 3 changes with doping (mark 50%); AlN alloys' static permittivity, 19% on 8 values (mark 20%); wurtzites' optical permittivity, 12% on 11 values (mark 10%) and 37% on 5 changes with doping (mark 50%), which misses.", "For AlN and its alloys alone, the sizes were off by these amounts: static permittivity −35 to +15% (9 values); constants e −13 to +24% (14 values); constants d −22 to +28% (9 values); coupling −4 to +94% (7 values); stiffness −16 to +14% (19 values); optical permittivity −6 to −3% (3 values).", "Most alloys' measured values are films' or resonators', and laboratories differ by up to about half, so that error may not all be the method's. Strained films, GaN's piezoelectric constants and hosts other than AlN, GaN and ZnO weren't checked against measurements.", "Against denser k-meshes, in three alloys, the semilocal permittivities, stiffnesses and e33 moved by 0.2% at most, and the shears' e by under 2%.", "In 8 polar cells VASP, along our DFT code's patterns of shifts, differed on average by 12.6% in the ions' part of ε33, 1.2% in e33 and 0.3% in C33.", "In 12 nitride alloys, the standard deviation between two or three quasi-random arrangements was 0 to 8% in e33, 1 to 12% in d33f and 0 to 5% in ε33."], "phases": {"wurtzite": {"static_permittivity_33": {"r²SCAN+rVV10": 13.25, "r²SCAN": 13.15, "PBEsol": 14.37, "LDA": 14.13, "HSE06": 13.16}, "static_permittivity_11": {"r²SCAN+rVV10": 8.9, "r²SCAN": 8.91, "PBEsol": 9.44, "LDA": 9.26, "HSE06": 8.78}, "optical_permittivity_33": {"r²SCAN+rVV10": 4.89, "r²SCAN": 4.86, "PBEsol": 5.35, "LDA": 5.27, "HSE06": 4.72}, "optical_permittivity_11": {"r²SCAN+rVV10": 4.7, "r²SCAN": 4.68, "PBEsol": 5.11, "LDA": 5.04, "HSE06": 4.55}, "e33_C_per_m2": {"r²SCAN+rVV10": 2.32, "r²SCAN": 2.24, "PBEsol": 2.48, "LDA": 2.54, "HSE06": 2.36}, "e31_C_per_m2": {"r²SCAN+rVV10": -0.57, "r²SCAN": -0.55, "PBEsol": -0.6, "LDA": -0.62, "HSE06": -0.56}, "e15_C_per_m2": {"r²SCAN+rVV10": -0.26, "r²SCAN": -0.25, "PBEsol": -0.28, "LDA": -0.29, "HSE06": -0.26}, "d33_pm_per_V": {"r²SCAN+rVV10": 11.9, "r²SCAN": 11.4, "PBEsol": 14.7, "LDA": 14.3, "HSE06": 12.5}, "d31_pm_per_V": {"r²SCAN+rVV10": -4.0, "r²SCAN": -3.8, "PBEsol": -4.9, "LDA": -4.8, "HSE06": -4.1}, "d15_pm_per_V": {"r²SCAN+rVV10": -2.5, "r²SCAN": -2.3, "PBEsol": -2.8, "LDA": -2.9, "HSE06": -2.4}, "d33f_pm_per_V": {"r²SCAN+rVV10": 8.58, "r²SCAN": 8.31, "PBEsol": 10.21, "LDA": 9.88, "HSE06": 8.97}, "e31f_C_per_m2": {"r²SCAN+rVV10": -1.53, "r²SCAN": -1.45, "PBEsol": -1.72, "LDA": -1.77, "HSE06": -1.57}, "thickness_coupling_kt2_percent": {"r²SCAN+rVV10": 14.5, "r²SCAN": 13.8, "PBEsol": 16.6, "LDA": 16.7, "HSE06": 15.4}, "C33_GPa": {"r²SCAN+rVV10": 270, "r²SCAN": 270, "PBEsol": 243, "LDA": 257, "HSE06": 264}, "C11_GPa": {"r²SCAN+rVV10": 336, "r²SCAN": 335, "PBEsol": 313, "LDA": 326, "HSE06": 336}, "C12_GPa": {"r²SCAN+rVV10": 141, "r²SCAN": 138, "PBEsol": 136, "LDA": 144, "HSE06": 141}, "C13_GPa": {"r²SCAN+rVV10": 112, "r²SCAN": 109, "PBEsol": 110, "LDA": 116, "HSE06": 113}, "C44_GPa": {"r²SCAN+rVV10": 105, "r²SCAN": 105, "PBEsol": 97, "LDA": 101, "HSE06": 107}, "sound_speed_along_c_km_per_s": {"r²SCAN+rVV10": 9.31, "r²SCAN": 9.28, "PBEsol": 8.95, "LDA": 9.1, "HSE06": 9.24}, "gap_eV": {"r²SCAN+rVV10": 2.8, "r²SCAN": 2.82, "PBEsol": 2.39, "LDA": 2.35, "HSE06": 3.7}, "lattice_constants_A": {"r²SCAN+rVV10": [3.183, 4.966], "r²SCAN": [3.187, 4.978], "PBEsol": [3.192, 4.961], "LDA": [3.168, 4.919], "HSE06": [3.185, 4.959]}, "what_explains_them_in_r²SCAN+rVV10": {"c_over_a": 1.56, "mean_u": 0.3941, "least_and_most_buckling_of_a_column_A": [0.06, 0.61], "volume_per_cation_site_A3": 21.79, "density_g_per_cm3": 3.649, "by_element": {"Al": {"coordination": 4.0, "bond_A": 1.896, "bader_charge_e": 2.5, "born_charge_11_33_e": [2.6, 2.76], "shift_against_N_pm_per_MV_per_cm": 0.28, "shift_against_N_pm_per_percent_of_strain": 1.06}, "Zr": {"coordination": 4.1, "bond_A": 2.071, "bader_charge_e": 2.32, "born_charge_11_33_e": [3.82, 4.23], "shift_against_N_pm_per_MV_per_cm": 0.69, "shift_against_N_pm_per_percent_of_strain": 2.55}, "N": {"coordination": 3.7, "bond_A": 1.909, "bader_charge_e": -2.37, "born_charge_11_33_e": [-2.65, -2.83]}}, "largest_shear_stress_that_the_held_shape_leaves_GPa": 1.3, "vacancies'_and_guest_anions'_sites": [{"what": "cation vacancy", "bonded_sites": ["N", "N", "N", "N"], "nearest_dopant_A": 3.1, "nearest_vacancy_A": 4.4}, {"what": "cation vacancy", "bonded_sites": ["N", "N", "N", "N"], "nearest_dopant_A": 3.1, "nearest_vacancy_A": 4.4}], "effective_polar_frequency_11_33_per_cm": [634, 477], "ions'_part_of_the_permittivity_33": {"linear": 8.36, "between fields of ±1 MV/cm": 8.36}, "with_the_ions_clamped": {"e33_C_per_m2": -0.42, "C33_GPa": 423}, "ions'_part_of_e33_C_per_m2": {"linear": 2.74, "between strains of ±0.5%": 2.74}}}}, "changes": {"from": "AlN, stress-free", "the wurtzite phase's static permittivity along c": {"r²SCAN+rVV10": 4.1, "r²SCAN": 3.98, "PBEsol": 4.58, "LDA": 4.6, "HSE06": 4.01, "methods_agree_on_the_sign": "yes"}, "the wurtzite phase's e33, in C/m²": {"r²SCAN+rVV10": 0.81, "r²SCAN": 0.78, "PBEsol": 0.89, "LDA": 0.9, "HSE06": 0.83, "methods_agree_on_the_sign": "yes"}, "the wurtzite phase's d33 with its plane clamped, in pm/V": {"r²SCAN+rVV10": 4.66, "r²SCAN": 4.5, "PBEsol": 5.73, "LDA": 5.45, "HSE06": 4.95, "methods_agree_on_the_sign": "yes"}, "the wurtzite phase's thickness coupling kt², in %": {"r²SCAN+rVV10": 7.7, "r²SCAN": 7.4, "PBEsol": 9.0, "LDA": 8.8, "HSE06": 8.3, "methods_agree_on_the_sign": "yes"}, "the wurtzite phase's C33, in GPa": {"r²SCAN+rVV10": -114, "r²SCAN": -114, "PBEsol": -111, "LDA": -114, "HSE06": -117, "methods_agree_on_the_sign": "yes"}}, "r²SCAN+rVV10_structure_of_the_wurtzite_phase": {"cell_A": [[9.55, 0.0, 0.0], [0.0, 11.028, 0.0], [0.0, 0.0, 9.932]], "fractional_positions": {"Al": "0.9981 0.0008 0.0016; 0.1657 0.2498 0.0016; 0.0022 0.1624 0.2521; 0.1584 0.4156 0.2441; 0.9932 0.9991 0.5026; 0.1623 0.2506 0.5031; 0.9999 0.1663 0.7532; 0.1653 0.4128 0.7561; 0.0027 0.5029 0.9989; 0.1645 0.7495 0.0014; 0.0004 0.6695 0.2529; 0.1575 0.9175 0.2450; 0.0030 0.5006 0.5067; 0.1511 0.7520 0.4963; 0.9964 0.6680 0.7529; 0.1592 0.9207 0.7569; 0.3308 0.0031 0.0068; 0.5016 0.2483 0.0114; 0.3345 0.1737 0.2472; 0.5120 0.2410 0.4958; 0.3297 0.1606 0.7575; 0.3356 0.5005 0.0188; 0.4929 0.7545 0.9880; 0.3207 0.6814 0.2539; 0.4971 0.9234 0.2447; 0.5063 0.9218 0.7578; 0.6678 0.0008 0.0029; 0.8337 0.2438 0.9982; 0.6643 0.1562 0.2510; 0.6721 0.9967 0.5014; 0.8366 0.2456 0.5077; 0.6712 0.1584 0.7540; 0.8435 0.4158 0.7594; 0.6632 0.5004 0.9968; 0.8365 0.7534 0.0022; 0.8360 0.9189 0.2527; 0.6861 0.5024 0.5166; 0.8321 0.7492 0.5051; 0.6770 0.6747 0.7603; 0.8352 0.9170 0.7524", "Zr": "0.3339 0.9972 0.4903; 0.5053 0.4068 0.7292; 0.3488 0.4933 0.4429; 0.3361 0.6719 0.7206; 0.8245 0.4118 0.2483; 0.6546 0.6728 0.2511", "N": "0.9975 0.0017 0.1916; 0.1625 0.2506 0.1920; 0.0009 0.1634 0.4454; 0.1510 0.4088 0.4367; 0.9982 0.0034 0.6945; 0.1659 0.2476 0.6960; 0.0014 0.1657 0.9429; 0.1689 0.4168 0.9486; 0.0029 0.5072 0.1889; 0.1578 0.7551 0.1916; 0.9951 0.6631 0.4445; 0.1465 0.9120 0.4352; 0.0054 0.5005 0.6995; 0.1481 0.7621 0.6889; 0.9990 0.6677 0.9427; 0.1649 0.9173 0.9472; 0.3230 0.0032 0.2015; 0.5040 0.2273 0.1930; 0.3328 0.1837 0.4407; 0.5309 0.4068 0.4990; 0.3305 0.9949 0.7028; 0.5001 0.2220 0.6913; 0.3308 0.1676 0.9467; 0.4965 0.4154 0.9479; 0.3168 0.5123 0.2136; 0.4749 0.7633 0.1821; 0.3155 0.6743 0.4510; 0.5123 0.9328 0.4301; 0.3213 0.4882 0.6792; 0.5158 0.7584 0.7270; 0.3271 0.6631 0.9433; 0.4982 0.9253 0.9489; 0.6709 0.9927 0.1913; 0.8338 0.2319 0.1887; 0.6780 0.1623 0.4439; 0.8414 0.4113 0.4586; 0.6719 0.9977 0.6939; 0.8335 0.2502 0.6994; 0.6678 0.1657 0.9426; 0.8364 0.4137 0.9521; 0.6625 0.5031 0.1823; 0.8444 0.7574 0.1919; 0.6867 0.6540 0.4480; 0.8342 0.9139 0.4447; 0.6897 0.5103 0.7091; 0.8376 0.7535 0.6968; 0.6690 0.6704 0.9544; 0.8340 0.9181 0.9429"}}, "run_times": ["one phase's search with PET-MAD, and its r²SCAN+rVV10 relaxations in our DFT code, 2 runs (94 atoms): 379 to 1,210 s each on 8 vCPUs (AMD EPYC).", "r²SCAN+rVV10 relaxations and responses to fields and strains, for 1 phase, in our DFT code (94 atoms): 1,352 s on 16 vCPUs (Intel Xeon).", "the phases relaxed again in r²SCAN, in our DFT code, with steps from PET-MAD (94 atoms): 49 s on 8 vCPUs (AMD EPYC).", "r²SCAN relaxations and responses to fields and strains, for 1 phase, in our DFT code (94 atoms): 517 s on 16 vCPUs (AMD EPYC).", "the phases relaxed again in PBEsol, in our DFT code, with steps from PET-MAD (94 atoms): 43 s on 8 vCPUs (AMD EPYC).", "PBEsol relaxations and responses to fields and strains, for 1 phase, in our DFT code (94 atoms): 326 s on 16 vCPUs (AMD EPYC).", "the phases relaxed again in LDA, in our DFT code, with steps from PET-MAD (94 atoms): 37 s on 8 vCPUs (AMD EPYC).", "LDA relaxations and responses to fields and strains, for 1 phase, in our DFT code (94 atoms): 227 s on 16 vCPUs (AMD EPYC).", "HSE06 relaxations and responses to fields and strains, for 1 phase, in our DFT code (94 atoms): 116 s on one H200."]}